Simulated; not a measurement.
{"formula": "BaCrTeO6", "space_group": "C2", "property": "dielectric response", "method": {"name": "r²SCAN finite displacements for the vibrations and the Born charges, by forces and Berry phases, and HSE06 perturbation theory for the electronic permittivity, at 0 K, in its magnetic order and averaged over that order's domains", "program": "dft", "known_error": "In our tests of this method on magnetic insulators in which HSE06 gave a value, most of them with a U, the electronic permittivity was typically 5% from the measured one (12 crystals, whose mean errors reached 10%), and the static one typically 7% (15, many measured at room temperature, whose mean errors reached 21%)."}, "notes": ["Perturbation theory here doesn't take r²SCAN with spin, so the electronic permittivity is HSE06's, on the same structure.", "The indices and the reflectance, at normal incidence, hold well below the gap and above the vibrations, and the polarisability is by Clausius and Mossotti's relation. A single permittivity is a mean over directions, and the single index and the reflectance follow from the mean electronic permittivity. The principal indices are listed lowest first, and the birefringence is their spread.", "Tensors have x along a and y in the plane of a and b, and a Born tensor is that of the atom at its site's listed position, with a row for each direction of the field. An element's sites are numbered in the structure's order.", "The listed frequencies are harmonic, at Γ and transverse, with each degenerate set given once. Stability away from Γ wasn't calculated.", "The static permittivity is for a cell that keeps its shape, so it leaves out any part from a piezoelectric strain.", "The values leave out spin–orbit coupling.", "The remaining notes are on the crystal's structure and ground state.", "r²SCAN can choose the wrong magnetic order, or give one to a crystal that really has none."], "caution": "Some of these results are doubtful; see the notes after them.", "structure": {"cell": {"a": 5.215, "b": 8.814, "c": 5.781, "beta": 91.28}, "sites": [["Ba", "2a", 0, 0, 0], ["Cr", "2b", 0, 0.6728, 0.5], ["Te", "2b", 0, 0.3308, 0.5], ["O", "4c", 0.1094, 0.4986, 0.6883], ["O", "4c", 0.1949, 0.1919, 0.6893], ["O", "4c", 0.1955, 0.7982, 0.6893]], "relaxed_in": "r²SCAN", "starting_structure": "a calculated one from the Alexandria database"}, "values": {"static_permittivity": 12.5, "electronic_permittivity": 3.71, "ionic_permittivity": 8.83, "refractive_index": 1.93, "principal_refractive_indices": [1.748, 1.991, 2.031], "birefringence": 0.283, "reflectance_below_the_gap": 0.1, "electronic_polarisability_Å3_per_formula_unit": 15.1, "static_permittivity_tensor": [[17.5, 0, 0.74], [0, 12.2, 0], [0.74, 0, 7.96]], "electronic_permittivity_tensor": [[4.11, 0, 0.14], [0, 3.96, 0], [0.14, 0, 3.07]], "born_charges_e": [{"site": "Ba", "mean": 2.94, "tensor": [[2.53, 0, 0.21], [0, 2.54, 0], [0.03, 0, 3.74]]}, {"site": "Cr", "mean": 3.83, "tensor": [[4.99, 0, 0.35], [0, 4.16, 0], [0.27, 0, 2.35]]}, {"site": "Te", "mean": 4.87, "tensor": [[6.29, 0, -0.62], [0, 5.86, 0], [0.32, 0, 2.45]]}, {"site": "O1", "mean": -1.95, "tensor": [[-1.67, 0.39, -0.43], [0.18, -2.77, 0.27], [-0.55, 0.14, -1.42]]}, {"site": "O2", "mean": -1.91, "tensor": [[-2.75, 0.39, 0.59], [0.16, -1.56, 0.25], [0.31, 0.38, -1.43]]}, {"site": "O3", "mean": -1.95, "tensor": [[-2.49, -0.67, -0.13], [-0.91, -1.95, -0.61], [-0.07, -0.56, -1.42]]}], "infrared_active_frequencies_cm-1": [91, 92, 117, 146, 192, 218, 255, 275, 305, 330, 331, 380, 411, 455, 494, 496, 553, 563, 599, 644, 651, 684, 690, 711], "permittivity_that_each_adds": [1.16, 0.41, 1.22, 1.72, 0.06, 0.04, 0.1, 0.05, 1.17, 0.46, 0.01, 0.0, 0.7, 0.62, 0.39, 0.16, 0.19, 0.03, 0.02, 0.02, 0.25, 0.01, 0.01, 0.03], "other_optical_frequencies_cm-1": [], "highest_polar_longitudinal_frequency_cm-1": 741}, "ground_state": {"method": "r²SCAN", "program": "dft", "energy_above_hull_meV_per_atom": 30, "magnetic_order": "antiferromagnetic"}, "notes_on_the_results": {"notes": ["Of the 8.83 that the ions add to the mean permittivity, 1.72 comes from the vibration at 146 cm⁻¹ (kinetic energy 90% O), 1.22 from that at 117 cm⁻¹ (59% Ba and 27% O) and 1.17 from that at 305 cm⁻¹ (79% O and 11% Cr). The lowest vibration that adds 0.1 or more is at 91 cm⁻¹ (66% Ba, 15% Te and 13% O), and adds 1.16. The polar vibrations' mean frequency, weighted by what each adds and taken over inverse squares, is 150 cm⁻¹.", "The lowest optical vibration's kinetic energy is 66% Ba, 15% Te and 13% O, and the highest one's 96% O.", "Where the gap without exact exchange is narrow or closed, as it is here, HSE06's electronic permittivity can be far off.", "For comparison, the crystal was relaxed again and calculated wholly in PBEsol, with a U of 2.8 eV on Cr. Its volume there is 0.9% smaller. Its gap on the k-mesh is then 1.09 eV. That gives a mean electronic permittivity of 4.44 and a static one of 14.1, with the lowest vibration at 89 cm⁻¹. That relaxation, and any run in PBEsol with phonons or Berry phases, count in this record's times, but not in its values.", "The remaining notes are on the crystal's structure and ground state.", "Without a U, the gap in r²SCAN of a compound with moments on an open d shell can be several times too narrow."]}, "run_times": {"this_property": ["r²SCAN finite-difference Γ-point phonons with their ground state (18 atoms, 96 k-points, spin-polarised): 13 min on 16 vCPUs (AMD EPYC).", "r²SCAN single point with Berry-phase polarisation, 55 runs (18 atoms, 200 k-points, spin-polarised): 28 to 65 s each on 16 vCPUs (AMD EPYC), summing to 44 min.", "HSE06 single point (18 atoms, 45 k-points, spin-polarised): 83 s on 16 vCPUs (AMD EPYC).", "HSE06 DFPT permittivity and Born charges with their ground state (18 atoms, 45 k-points, further k-points of its own for the field's response, spin-polarised): 14 min on 32 vCPUs (Intel Xeon).", "PBEsol+U single point, 4 runs (18 atoms, spin-polarised): from 17 s (24 k-points, light settings) to 26 s (45 k-points) on 4 vCPUs (AMD EPYC), summing to 84 s.", "PBEsol+U search for the lowest filling of the orbitals, 2 runs (18 atoms, 12 k-points, spin-polarised, light settings): 12 to 51 s each on 4 vCPUs (AMD EPYC).", "PBEsol+U relaxation, 2 runs (18 atoms, spin-polarised): 26 s (45 k-points, 9 steps) and 32 s (168 k-points, 2 steps) on 16 vCPUs (AMD EPYC).", "PBEsol+U single point with band energies, 3 runs (18 atoms, 168 k-points, spin-polarised): from 31 s (bands at 15 k-points) to 54 s (bands at 146 k-points) on 16 vCPUs (AMD EPYC), summing to 2.0 min.", "PBEsol+U DFPT Γ-point phonons, permittivity and Born charges with their ground state (18 atoms, 96 k-points, further k-points of its own for the field's response, spin-polarised): 3.5 min on 16 vCPUs (AMD EPYC).", "Together these used 25 vCPU-hours."]}}